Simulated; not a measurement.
{"material": "amorphous SiO₂/largely crystalline HfO₂ with an oxide layer of 50% Nb and 50% Zr", "family": "dipole layers between amorphous silica and largely crystalline hafnia", "design": {"dopant": "Nb", "codopant": "Zr", "share": 50}, "added_cations_1e14_per_cm2": {"Nb": 3.63, "Zr": 3.63}, "method": "Learned potentials made this structure. NEP89 quenched the two films, and PET-MAD relaxed them, and then, with every mass set to 25 u, melted the middle of the stack at 5000 K, held it at 3200 K for 4.5 ps, cooled it to 1400 K in 9 ps and then to 100 K, and relaxed it. r²SCAN at 500 eV (PAW, Γ point, dipole correction) then relaxed it for up to 12 steps, towards 0.12 eV/Å. Atoms tagged 0 stayed where the potentials put them, and those tagged 2 moved as one body. The undoped stacks' and crystalline oxides' values were calculated beforehand in the DFT code, with the same PAW files. A threshold shift is the vacuum step of a blank, which is the same stack with a layer of HfO₂, less this stack's.", "check_against_measurements": "This method missed its check: for six elements, differences between mean shifts were 0.32 V off, where 0.25 was allowed and predicting no change gives 0.44. That supports a large change's direction, and not its size. The other quantities are unchecked. No measured shift was compared for Nb. No measured shift was compared for Zr.", "limits": "There is no silicon channel, gate metal or fixed charge, and the layer was put at the interface by hand. The potentials have no explicit long-range electrostatics. PET-MAD's energies favour large dipoles more than r²SCAN's do, so it probably exaggerates differences between layers. The slab's free faces can set its gap. The melt's height is fixed by an assumed volume for each oxide, which the added thickness mostly repeats.", "note": "This is one small glass. Its step scatters from glass to glass by 0.6 to 1.2 V, depending on the layer, so only the mean of many is a prediction. A state's shares are as the DFT code divides it among the atoms, and another division would give other shares.", "zero_of_the_shifts": "The blank only adds HfO₂ to HfO₂, which should shift nothing, yet its vacuum step lies 0.26 ± 0.05 V from that of the stack with no layer, for an unknown cause. So the zero of these shifts is unsure by about that much, and those from the blank were mostly more negative than the measured ones. This layer's mean shift is negative from the blank and positive from the stack with no layer, so the calculation doesn't show which way it moves a threshold.", "threshold_shift_of_all_cells_V": {"mean": -0.132, "standard_error": 0.067, "cells": 126, "mean_from_the_stack_with_no_layer": 0.133}, "r2SCAN": {"vacuum_step_hafnia_less_silica_eV": -1.163, "slab_gap_eV": 3.716, "highest_filled_state_shares": {"Si": 0.0, "O": 0.95, "Hf": 0.04, "Zr": 0.01, "Nb": 0.0}, "lowest_empty_state_shares": {"Si": 0.0, "O": 0.29, "Hf": 0.06, "Zr": 0.03, "Nb": 0.61}, "threshold_shift_V": -0.454, "largest_force_left_eV_per_angstrom": 0.11, "dopants": {"Nb": {"effective_coordination_number": 4.55, "oxygen_bond_angstrom": 1.913, "share_of_its_oxygens_on_Si": 0.26, "share_of_its_oxygens_on_Hf": 0.37}, "Zr": {"effective_coordination_number": 5.03, "oxygen_bond_angstrom": 2.074, "share_of_its_oxygens_on_Si": 0.14, "share_of_its_oxygens_on_Hf": 0.52}}, "Si_O_Si_bridges": 44, "oxygens_on_one_Si": 8, "O_O_bonds": 0}, "structure_from_the_learned_potentials": {"cell_angstrom": [10.5, 10.5, 29.0], "elements": "Si O Si O O O O O O Si O O O O Si Si O Si O Si O O O O Si O Si Si O O Si O O Si Si Si O O O Si O Si O O O Si Si Si Si O O O O O O O O O O O Si Si O O Si O O Si O O O O Hf O O O O O O O O O O O Hf Hf Hf O Hf O O O O O Hf Hf O O Hf O Hf O O O Hf O O O O Hf Hf O O Hf O O O O Hf Hf O O Hf Hf O O Hf O O Hf O O O Hf Hf O O O Hf O Hf O Hf O Zr O O Nb O O O O Nb O O O Nb O Zr O O O Nb O O O Zr Zr O O", "tags": "11101010110010101110000110000110000010011010110111100110111000100001110011112122211211121222111221212222121122212221211121121112211112211221222211111111111111111111111111", "positions_angstrom": [[3.197, 0.938, 12.271], [9.614, 2.257, 10.73], [2.106, 0.003, 9.615], [9.895, 1.526, 6.015], [5.796, 4.211, 12.151], [2.95, 8.216, 5.292], [3.519, 10.242, 13.279], [3.954, 6.67, 8.717], [7.527, 2.343, 12.101], [8.974, 1.591, 12.1], [7.539, 0.433, 5.246], [5.524, 9.154, 5.218], [2.676, 9.012, 9.397], [8.316, 4.594, 7.658], [7.468, 9.738, 11.389], [4.426, 3.384, 8.54], [9.629, 1.905, 13.537], [7.153, 4.843, 8.797], [1.611, 2.965, 10.318], [0.412, 2.685, 6.558], [1.203, 8.597, 7.204], [1.874, 0.763, 8.182], [1.94, 2.366, 6.141], [6.848, 6.37, 9.327], [6.25, 7.344, 10.498], [10.326, 4.081, 5.993], [7.068, 9.426, 5.688], [8.041, 10.284, 8.287], [0.317, 2.795, 8.186], [5.332, 8.532, 9.839], [1.683, 3.311, 11.889], [9.375, 7.399, 7.238], [2.1, 6.208, 6.787], [9.219, 7.242, 5.62], [4.06, 9.236, 5.947], [2.875, 1.327, 6.992], [6.233, 1.443, 14.657], [3.12, 4.274, 8.212], [8.546, 5.795, 5.295], [7.356, 3.906, 11.753], [6.261, 10.027, 12.476], [1.636, 7.568, 6.014], [7.483, 8.11, 11.234], [5.764, 4.244, 8.187], [7.578, 4.094, 10.163], [4.576, 3.322, 11.66], [8.265, 1.59, 6.123], [4.048, 8.287, 8.92], [0.894, 7.033, 10.422], [4.571, 3.002, 10.098], [7.515, 10.27, 9.816], [0.289, 7.352, 5.088], [3.415, 0.221, 5.948], [1.451, 5.944, 9.339], [3.163, 0.549, 10.713], [9.588, 9.929, 7.952], [5.207, 6.696, 11.567], [4.487, 1.938, 12.465], [8.769, 10.481, 12.01], [7.849, 1.303, 7.702], [10.303, 8.498, 8.001], [2.657, 5.803, 8.261], [2.217, 7.412, 11.308], [7.112, 9.356, 7.32], [8.732, 4.411, 6.114], [4.313, 8.902, 7.498], [8.168, 8.371, 5.086], [0.361, 2.109, 9.696], [0.643, 0.498, 10.112], [0.094, 8.15, 9.549], [4.19, 2.051, 7.638], [7.878, 3.098, 5.622], [4.464, 4.552, 18.494], [8.006, 5.842, 20.048], [8.102, 3.319, 16.291], [1.0, 3.12, 20.205], [0.913, 4.212, 23.913], [0.902, 5.929, 20.295], [4.415, 4.212, 23.913], [0.914, 9.461, 23.913], [9.666, 1.803, 21.904], [4.375, 3.161, 19.922], [3.725, 6.376, 14.448], [7.914, 9.46, 23.912], [8.001, 4.813, 18.016], [2.828, 7.312, 19.696], [6.142, 7.304, 19.708], [4.416, 9.461, 23.913], [2.833, 2.192, 16.446], [6.165, 9.778, 22.093], [6.163, 1.805, 21.904], [9.666, 9.778, 22.092], [4.475, 8.382, 19.89], [5.414, 9.142, 15.41], [0.93, 4.583, 18.823], [2.664, 8.31, 23.484], [4.411, 7.021, 23.851], [0.893, 8.36, 19.46], [9.666, 3.061, 23.486], [3.172, 4.22, 12.005], [4.415, 5.646, 22.383], [7.917, 4.211, 23.914], [7.917, 7.019, 23.854], [4.416, 1.771, 23.86], [7.891, 9.893, 18.353], [2.664, 4.53, 22.095], [4.459, 5.883, 20.268], [0.826, 2.012, 16.156], [9.666, 4.525, 22.091], [6.165, 3.06, 23.487], [9.666, 8.31, 23.484], [7.893, 0.882, 20.054], [0.915, 7.019, 23.857], [4.416, 0.399, 22.388], [2.659, 7.056, 21.9], [4.313, 0.672, 20.322], [0.916, 1.77, 23.859], [2.627, 3.795, 15.193], [9.527, 7.287, 19.76], [9.798, 2.789, 15.274], [2.667, 1.808, 21.905], [6.069, 5.782, 18.249], [9.874, 1.801, 19.79], [2.665, 3.062, 23.488], [6.247, 8.664, 18.017], [6.734, 3.208, 18.576], [2.661, 1.868, 19.815], [6.166, 4.528, 22.095], [6.166, 7.054, 21.901], [5.944, 1.829, 19.839], [9.082, 8.301, 17.901], [1.035, 0.608, 20.28], [9.599, 3.43, 18.606], [7.916, 0.396, 22.386], [0.914, 5.648, 22.384], [1.95, 1.903, 12.675], [4.694, 3.212, 16.888], [7.915, 1.769, 23.855], [0.916, 0.398, 22.387], [0.578, 9.089, 16.503], [7.917, 5.645, 22.384], [9.668, 7.053, 21.902], [6.165, 8.311, 23.483], [2.666, 9.782, 22.096], [4.556, 9.638, 17.361], [2.775, 5.724, 18.398], [9.594, 7.108, 14.266], [9.944, 5.692, 13.126], [7.877, 8.48, 20.085], [8.134, 6.016, 16.451], [10.252, 6.509, 11.433], [1.506, 6.102, 13.383], [1.092, 9.723, 18.067], [0.434, 4.085, 12.388], [2.452, 3.259, 18.169], [2.906, 8.605, 17.9], [2.102, 5.547, 15.069], [4.037, 0.645, 15.887], [9.734, 7.107, 16.351], [9.924, 0.279, 18.435], [9.907, 5.906, 18.216], [5.719, 0.727, 18.146], [5.293, 10.443, 14.148], [1.2, 6.39, 16.416], [10.418, 4.631, 14.878], [8.266, 4.88, 12.663], [6.522, 2.058, 16.586], [3.464, 6.405, 12.463], [2.517, 0.667, 18.038], [7.833, 0.551, 16.759]]}, "structure_after_r2SCAN": {"cell_angstrom": [10.5, 10.5, 29.0], "elements": "Si O Si O O O O O O Si O O O O Si Si O Si O Si O O O O Si O Si Si O O Si O O Si Si Si O O O Si O Si O O O Si Si Si Si O O O O O O O O O O O Si Si O O Si O O Si O O O O Hf O O O O O O O O O O O Hf Hf Hf O Hf O O O O O Hf Hf O O Hf O Hf O O O Hf O O O O Hf Hf O O Hf O O O O Hf Hf O O Hf Hf O O Hf O O Hf O O O Hf Hf O O O Hf O Hf O Hf O Zr O O Nb O O O O Nb O O O Nb O Zr O O O Nb O O O Zr Zr O O", "tags": "11101010110010101110000110000110000010011010110111100110111000100001110011112122211211121222111221212222121122212221211121121112211112211221222211111111111111111111111111", "positions_angstrom": [[3.349, 0.857, 12.26], [9.66, 2.218, 10.681], [2.157, -0.012, 9.615], [9.895, 1.526, 6.015], [5.891, 4.152, 12.176], [2.95, 8.216, 5.292], [3.674, 10.165, 13.273], [3.954, 6.67, 8.717], [7.633, 2.301, 12.096], [9.065, 1.525, 12.058], [7.539, 0.433, 5.246], [5.524, 9.154, 5.218], [2.683, 8.989, 9.377], [8.316, 4.594, 7.658], [7.54, 9.681, 11.352], [4.426, 3.384, 8.54], [9.794, 1.804, 13.467], [7.161, 4.83, 8.79], [1.702, 2.874, 10.27], [0.412, 2.685, 6.558], [1.203, 8.597, 7.204], [1.874, 0.763, 8.182], [1.94, 2.366, 6.141], [6.888, 6.381, 9.223], [6.308, 7.321, 10.421], [10.326, 4.081, 5.993], [7.068, 9.426, 5.688], [8.041, 10.284, 8.287], [0.317, 2.795, 8.186], [5.362, 8.521, 9.825], [1.81, 3.215, 11.838], [9.375, 7.399, 7.238], [2.1, 6.208, 6.787], [9.219, 7.242, 5.62], [4.06, 9.236, 5.947], [2.875, 1.327, 6.992], [6.502, 1.234, 14.616], [3.12, 4.274, 8.212], [8.546, 5.795, 5.295], [7.449, 3.867, 11.762], [6.34, 9.921, 12.437], [1.636, 7.568, 6.014], [7.564, 8.06, 11.143], [5.764, 4.244, 8.187], [7.605, 4.118, 10.173], [4.686, 3.265, 11.651], [8.265, 1.59, 6.123], [4.068, 8.281, 8.919], [0.923, 7.032, 10.412], [4.631, 2.979, 10.084], [7.522, 10.264, 9.807], [0.289, 7.352, 5.088], [3.415, 0.221, 5.948], [1.456, 5.928, 9.336], [3.257, 0.49, 10.694], [9.588, 9.929, 7.952], [5.296, 6.602, 11.46], [4.628, 1.869, 12.435], [8.849, 10.418, 11.958], [7.849, 1.303, 7.702], [10.303, 8.498, 8.001], [2.657, 5.803, 8.261], [2.247, 7.423, 11.278], [7.112, 9.356, 7.32], [8.732, 4.411, 6.114], [4.313, 8.902, 7.498], [8.168, 8.371, 5.086], [0.416, 2.06, 9.666], [0.696, 0.453, 10.126], [0.097, 8.134, 9.546], [4.19, 2.051, 7.638], [7.878, 3.098, 5.622], [4.875, 4.374, 18.402], [8.415, 5.68, 19.972], [8.46, 3.185, 16.213], [1.409, 2.962, 20.12], [1.342, 4.05, 23.817], [1.33, 5.763, 20.2], [4.844, 4.051, 23.817], [1.343, 9.299, 23.818], [10.095, 1.641, 21.808], [4.78, 2.983, 19.821], [3.899, 6.284, 14.302], [8.344, 9.298, 23.817], [8.397, 4.645, 17.944], [3.241, 7.132, 19.598], [6.575, 7.131, 19.612], [4.845, 9.299, 23.817], [3.187, 2.028, 16.367], [6.594, 9.616, 21.998], [6.592, 1.643, 21.808], [10.095, 9.616, 21.997], [4.903, 8.217, 19.724], [5.714, 8.933, 15.363], [1.331, 4.412, 18.741], [3.093, 8.148, 23.388], [4.84, 6.859, 23.755], [1.311, 8.194, 19.394], [10.095, 2.899, 23.39], [3.27, 4.141, 11.962], [4.844, 5.484, 22.287], [8.346, 4.05, 23.818], [8.346, 6.857, 23.758], [4.845, 1.609, 23.764], [8.314, 9.757, 18.258], [3.094, 4.368, 21.999], [4.879, 5.724, 20.169], [1.198, 1.831, 16.031], [10.095, 4.363, 21.995], [6.594, 2.899, 23.391], [10.095, 8.148, 23.389], [8.311, 0.724, 19.956], [1.344, 6.857, 23.762], [4.846, 0.237, 22.292], [3.088, 6.894, 21.804], [4.728, 0.498, 20.217], [1.345, 1.608, 23.763], [2.996, 3.643, 15.121], [9.954, 7.133, 19.685], [10.133, 2.613, 15.211], [3.096, 1.646, 21.809], [6.479, 5.598, 18.17], [10.292, 1.639, 19.699], [3.094, 2.901, 23.392], [6.707, 8.486, 17.908], [7.128, 3.039, 18.499], [3.072, 1.691, 19.726], [6.595, 4.366, 21.999], [6.595, 6.892, 21.806], [6.352, 1.651, 19.745], [9.544, 8.18, 17.835], [1.447, 0.445, 20.196], [10.012, 3.252, 18.501], [8.345, 0.234, 22.29], [1.344, 5.486, 22.288], [2.096, 1.829, 12.649], [5.079, 3.005, 16.806], [8.344, 1.607, 23.76], [1.346, 0.236, 22.291], [1.018, 8.943, 16.388], [8.346, 5.483, 22.288], [10.097, 6.892, 21.806], [6.594, 8.149, 23.388], [3.095, 9.62, 22.0], [4.967, 9.415, 17.329], [3.186, 5.539, 18.31], [9.88, 6.973, 14.248], [10.112, 5.565, 13.081], [8.301, 8.32, 19.994], [8.504, 5.875, 16.411], [10.312, 6.444, 11.422], [1.682, 5.94, 13.286], [1.484, 9.544, 17.971], [0.538, 3.973, 12.313], [2.831, 3.072, 18.078], [3.29, 8.414, 17.811], [2.352, 5.354, 14.962], [4.332, 0.427, 15.847], [10.106, 6.949, 16.302], [10.341, 0.135, 18.343], [10.298, 5.74, 18.152], [6.148, 0.544, 18.049], [5.465, 10.282, 14.162], [1.569, 6.206, 16.363], [10.748, 4.458, 14.836], [8.391, 4.804, 12.683], [6.916, 1.892, 16.502], [3.538, 6.362, 12.355], [2.89, 0.485, 17.971], [8.274, 0.417, 16.658]]}, "run_times": ["melt and quench of 2 cells with the learned potential PET-MAD, 64 runs (170 atoms): 2,002 to 7,638 s each on 4 vCPUs (AMD EPYC, Intel Xeon).", "r²SCAN relaxation, 128 runs (170 atoms): 120 to 1,322 s each on 16 vCPUs (AMD EPYC, Intel Xeon).", "HSE06 single point, 4 runs (170 atoms): 693 to 792 s each on 16 vCPUs (AMD EPYC)."]}